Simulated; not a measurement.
{"formula": "GaPBr", "space_group": "R-3m", "property": "effective masses", "method": {"name": "r²SCAN+rVV10 without spin–orbit coupling or phonons, as the bare bands' conductivity masses, averaged over each edge's carriers at 300 K", "program": "The DFT code and BoltzTraP2 26.3.1", "known_error": "In our tests against HSE06 with spin–orbit coupling, r²SCAN's mean masses were 8% off for the electrons of 12 semiconductors and 13% off for the holes of nine, which were mostly too light."}, "notes": ["A carrier's mass is the harmonic mean over directions.", "The distance to the next band is the least at one k-point, among the states within 0.1 eV of the edge.", "Spin–orbit coupling splits a degenerate valence top, and can make the holes' density-of-states mass lighter.", "Values are capped at 50 mₑ. A heavier mass is only rough, and the interpolation's noise can make it far too light.", "Coordinates of k are in the reciprocal axes of the conventional cell."], "caution": "The crystal's structure or ground state is in some doubt; see the notes after the results.", "structure": {"cell": {"a": 3.898, "c": 33.94}, "sites": [["Ga", "6c", 0, 0, 0.2225], ["P", "6c", 0, 0, 0.4676], ["Br", "6c", 0, 0, 0.2894]], "relaxed_in": "r²SCAN+rVV10", "starting_structure": "a calculated one from the Alexandria database"}, "values": {"electron_mass_mₑ": 0.24, "electron_masses_by_direction_mₑ": {"in the ab plane": 0.16, "along c": "over 50"}, "electron_density_of_states_mass_mₑ": 0.7, "effective_density_of_conduction_states_at_300_K_per_cm3": 1.5e+19, "conduction_bottom_at": "Γ", "distance_to_the_next_conduction_band_eV": 1.01, "hole_mass_mₑ": 0.96, "hole_masses_by_direction_mₑ": {"in the ab plane": 0.72, "along c": 2.7}, "hole_density_of_states_mass_mₑ": 1.7, "effective_density_of_valence_states_at_300_K_per_cm3": 5.6e+19, "valence_top_at": "zone-boundary point k = (0, 0, 1.5)", "distance_to_the_next_valence_band_eV": 0.0}, "ground_state": {"method": "r²SCAN+rVV10", "program": "dft", "energy_above_hull_meV_per_atom": 27, "magnetic_order": "none"}, "notes_on_the_results": {"notes": ["The conduction band comes within 0.02 eV of its bottom at the zone-boundary point k = (0, 0, 1.5) too.", "Electrons, whose edge lies at Γ: 0.16 mₑ in the ab plane and 4100 along c, with a harmonic mean of 0.24. Their band comes within 0.02 eV of that edge at the zone-boundary point k = (0, 0, 1.5), where the gap counts as direct. Their density-of-states mass, with all bands and valleys, is 0.70 mₑ. At the edge's own wavevector, the next band lies 1.47 eV higher. Among the states within 0.1 eV of the edge, that vertical distance falls to about 1.01 eV.", "Two bands meet at the valence top, to within 5 meV.", "The remaining notes are on the crystal's structure and ground state.", "The crystal's relaxation began in space group C2/m with 6 atoms in the primitive cell, and ended within 0.03 Å of the higher symmetry of space group R-3m.", "At its size, the gap in r²SCAN+rVV10 is typically 20 to 40% too narrow, by our tests, and can be under half the real one."]}, "run_times": {"this_property": ["r²SCAN+rVV10 single point with band energies, 2 runs (6 atoms, 72 k-points): 7 s (bands at 1 k-point) and 12 s (bands at 102 k-points) on 4 vCPUs (Intel Xeon).", "r²SCAN+rVV10 single point with band energies, 4 runs (6 atoms, 72 k-points): from 8 s (bands at 283 k-points) to 13 s (bands at 320 k-points) on 16 vCPUs (Intel Xeon), summing to 42 s.", "BoltzTraP2, band interpolation and Boltzmann transport (6 atoms, 3 bands, 615 irreducible k-points): 7 s on 4 vCPUs (AMD EPYC).", "Together these used 13 vCPU-minutes."]}}